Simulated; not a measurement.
{"property": "adsorption energy beyond DFT", "adsorbate": "HfCl4", "adsorbate_name": "hafnium tetrachloride", "adsorbate_formula": "Cl4Hf", "surface": "bare α-Al₂O₃(0001)", "series": ["Adsorption of compounds of Hf on bare α-Al₂O₃(0001), changing the ligands", "Adsorption of the compounds MCl4 on bare α-Al₂O₃(0001), changing the central atom M", "Adsorption of HfCl4 on bare oxides, changing the oxide", "Adsorption of HfCl4 on bare Al₂O₃, changing its form and face", "Adsorption of HfCl4 on α-Al₂O₃(0001), changing how the surface is ended"], "definition": "The energy of the slab with one adsorbate, less those of the relaxed clean slab and the free adsorbate, so that a negative one means binding. It has no zero-point, thermal or spin–orbit term.", "slab": "The slab was cut from the bulk crystal, with 4 Al–O₃–Al layers, of which the lowest is held. Its back is bare and relaxed. Its cell has 56 Al and 84 O, and one adsorbate on one side, which is 0.73 per nm².", "structures": "A value beyond DFT is from single points on r²SCAN+rVV10's lattice and structures, and not at its own minimum. The structure with the adsorbate is the lowest found in which it stays whole, from poses that learned potentials proposed. Its Hf is bonded to 3 O of the surface; 3 of its Cl are each bonded to 1 Al of the surface.", "methods": {"RPA": "Exact exchange and the RPA's correlation on PBEsol's orbitals, with PAW, cutoffs of 570 eV for the orbitals and 200 eV for the response, and the DFT code's own corrections for that cutoff and for the mesh. It takes the whole slab, without spin, in a cell 20 Å high, with the Γ point, and the free adsorbate in a box. rSE adds renormalised single excitations.", "the functionals": "Plane-wave PAW DFT, with a dipole correction and Gaussian smearing of 0.01 eV, extrapolated to none. r²SCAN+rVV10 relaxed the slabs at a cutoff of 570 eV with the Γ point. rev-vdW-DF2, RPBE-D3, HSE06-D3 and ωB97M-V are self-consistent single points on those structures, at 510 eV (570 for ωB97M-V). D3 is the dftd3 library's, with zero damping for RPBE and Becke–Johnson damping for HSE06. The free adsorbate is in a box, at Γ. The DFT code's cutoffs are the middle of a smooth edge, and its single points have its search for lower electronic states. The slab's runs have no spin, and that with the adsorbate was tested for a magnetic state."}, "known_errors": {"beyond DFT": "This sort of face and adsorbate is unchecked against measurements. Against 25 measured energies of small molecules on bare MgO, TiO₂ and ZnO, RPA+rSE erred by 0.15 eV (24%) on average, nearly all by binding too strongly, which met our marks; RPA erred by 0.09 eV (15%) on average, which met our marks; r²SCAN+rVV10 erred by 0.12 eV (20%) in the same cases. rSE can overshoot in bonds to a metal with an empty d shell, as it did by 0.23 eV (29%) against 13 measurements on TiO₂. In 76 adsorptions on covalent faces, mostly weak ones (with a median of 0.4 eV), correcting a cluster to CCSD(T) moved RPA+rSE by 0.03 eV (6%) on average, and the RPA alone lay 0.09 eV (17%) from the result. In tests of convergence alone, a finer mesh or a higher response cutoff moved the RPA by 0.01 eV (1%) on average.", "the functionals": "Against 25 measured energies of small molecules on bare MgO, TiO₂ and ZnO, r²SCAN+rVV10 passed our check. It missed them by 0.12 eV on average (20% of their mean), always binding too strongly, and changes between like cases by 0.08 eV (23%). The other methods' errors in the energies were 9% in rev-vdW-DF2, 17% in RPBE-D3, 24% in HSE06-D3 and 19% in ωB97M-V. None of those adsorbates had Cl or Hf, so this case counts as unchecked. In 76 adsorptions of molecules on silicon and, less often, its oxide and nitride, mostly weak ones, the mean differences from our values corrected to CCSD(T) were 8% (0.05 eV) for r²SCAN+rVV10, 10% for rev-vdW-DF2, 12% for ωB97M-V, 15% for RPBE-D3 and 17% for HSE06-D3. In 70 random cases, two searches that were at least as thorough as this one differed by over 0.05 eV in five (by up to 1.2 eV, or about 50%), and in a sixth only one of them found a minimum with the molecule whole. So a lower structure is missed in a few per cent or more. In 25 cases, 1.3 to 2 times the area moved the energy by 0.02 eV on average (1%), and 0.19 at most. In 27 cases on nine crystalline faces, a slab half as thick again moved it by 0.01 eV on average (1%) and 0.08 at most, but on rutile TiO₂(110) the thickness moved it by up to 0.3 eV (12%)."}, "notes": ["In r²SCAN+rVV10 the search also met a lower product of a reaction, so the whole adsorbate is at best metastable."], "adsorption_energy_eV": {"RPA+rSE": -4.35, "RPA": -4.03, "r²SCAN+rVV10": -4.37, "rev-vdW-DF2": -3.95, "RPBE-D3": -3.69, "HSE06-D3": -4.61, "ωB97M-V": -4.49}, "agreement": "All the methods agree on the sign.", "parts_of_RPA+rSE_eV": {"without_correlation": -2.51, "RPA_correlation": -1.52, "single_excitations": -0.32}, "structure": {"about": "In Å, from the slab's nearest atom, with z along the outward normal.", "cell_ang": [[12.576, 0.0, 0.0], [-6.288, 10.891, 0.0], [0.0, 0.0, 28.0]], "adsorbate": ["Hf -1.33 0.26 1.57", "Cl -2.94 -1.59 2.50", "Cl -2.93 1.96 2.61", "Cl 0.12 -1.26 2.76", "Cl 0.57 1.78 2.46"], "nearest_atoms_of_the_slab": ["O 0.00 0.00 0.00", "O -2.48 -0.49 -0.04", "Al -2.42 -2.26 0.42", "Al 1.37 1.10 0.44", "O -1.65 1.86 -0.01", "Al -3.25 2.55 0.42", "O 1.01 2.61 -0.24", "Al -1.43 0.48 -1.45", "O -4.46 1.48 -0.13", "O -3.66 -3.24 -0.13", "O -0.83 -2.67 -0.10", "O 1.86 -2.02 -0.07", "O -5.21 -1.16 -0.08", "O -3.50 4.16 -0.07", "Al 0.35 -1.61 -0.95", "O 2.83 0.41 -0.07", "Al -4.11 -0.05 -0.97", "Al -0.53 3.05 -0.98"]}, "run_times": ["the RPA on PBEsol's orbitals, in the DFT code (145 atoms): 61 s on one H200.", "the RPA on PBEsol's orbitals, in the DFT code (140 atoms): 59 s on one H100.", "the RPA on PBEsol's orbitals, for the free adsorbate, in the DFT code (5 atoms): 23 s on one H100."]}